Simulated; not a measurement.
{"material": "amorphous Hf₅₃Ti₁₉Ta₁₈Zr₁₀ oxide", "family": "amorphous high-κ oxides", "design": {"base": "Hf", "second": "Zr", "second_percent": 10, "third": "Ti", "third_percent": 19, "fourth": "Ta", "fourth_percent": 18, "nitrogen": 0}, "nominal_atomic_percent": {"Hf": 17.15, "O": 67.64, "Ta": 5.83, "Ti": 6.15, "Zr": 3.24}, "method": "One cell of this glass, which learned potentials quenched from the melt and DFT then relaxed. One cell's values scatter about the glass's. Springs kept the hot anions from pairing. So fast a quench leaves more disorder than a real glass has, and the composition may really crystallise or unmix. VASP then calculated the cells in r²SCAN+rVV10 at one k-point, without spin. A cell counts as relaxed if no force is over 0.15 eV/Å. A learned potential proposes how the ions follow a strain or a field, and directions in which it slides are pinned. That can leave one cell's modulus a fifth too high. The moduli are Voigt's averages, an upper bound. Neighbours are counted within 1.32 times the cation's usual distance to its three nearest anions, and their means are over the cations. The mean bond length averages each kind of bond's median. The formation energy is from the elements' crystals and molecules, whose runs had their own cutoff and k-meshes, with no correction. The electrons' responses are plain r²SCAN's. The spectrum is of independent electrons on a finer mesh, with the empty bands raised by HSE06's shift. Tauc's line is fitted where α is 30,000 to 200,000 per cm, and no gap is given where it ends well below the cells' lowest transitions. The index is at 633 nm, from ε∞ in a finite field, with that spectrum's dispersion.", "check_against_measurements": {"summary": "Against measurements on dense films and bulk glasses of oxides and oxynitrides, this method's mean error, and its root-mean-square error in a change, were: density 1% low and 5% (45 cases); Young's modulus 18% low and 21% (29 cases); index 1% high and 3% (34 cases); dielectric constant κ 3% low and 37% (76 cases); Tauc gap 13% low and 23% (31 cases, and 1 with no value). Over amorphous materials of all sorts, they were 1% high and 2% for 50 bond lengths, and 1% high and 13% for 53 coordination numbers. No formation energy or thermal conductivity was compared.", "properties": {"density": {"bar": "met", "least_change_taken_as_resolved": "12%"}, "Young's modulus": {"bar": "missed, with an error in a change of 21% (23% among films), against a bar of 11% and 64% for predicting no change", "least_change_taken_as_resolved": "26%"}, "refractive index": {"bar": "missed, with an error in a change of 4.1% among films, against a bar of 3.5% and 19% for predicting no change", "least_change_taken_as_resolved": "7%"}, "dielectric constant κ": {"bar": "missed, with an error in a change of 37% (45% among films), against a bar of 15% and 90% for predicting no change", "least_change_taken_as_resolved": "57%"}, "Tauc gap": {"bar": "missed, with an error in a change of 23%, against a bar of 9% and 39% for predicting no change", "least_change_taken_as_resolved": "26%"}, "mean bond length": {"bar": "missed, with an error in a change of 2.7% among films, against a bar of 2% and 22% for predicting no change", "least_change_taken_as_resolved": "4%"}, "mean coordination number": {"bar": "missed, with an error in a change of 13% (15% among films), against a bar of 10% and 69% for predicting no change", "least_change_taken_as_resolved": "17%"}}}, "atoms_in_the_cell": {"Hf": 17, "O": 67, "Ta": 6, "Ti": 6, "Zr": 3}, "density_g_per_cm3": 7.973, "youngs_modulus_gpa": 128.998, "mean_coordination": 6.281, "mean_bond_length_angstrom": 2.068, "formation_energy_ev_per_atom": -3.509, "static_dielectric_constant": 21.143, "refractive_index": 2.176, "tauc_gap_ev": 4.579, "bulk_modulus_gpa": 124.033, "shear_modulus_gpa": 48.618, "electronic_dielectric_constant": 4.562, "hse06_gap_between_levels_at_gamma_ev": 4.471, "failures": [], "structure_from_the_learned_potential": {"cubic_cell_side_angstrom": 10.659, "positions_angstrom": {"Hf": [[4.838, 4.636, 2.025], [9.96, 2.374, 1.399], [1.277, 1.304, 9.701], [10.437, 7.206, 2.444], [4.352, 1.087, 1.533], [4.125, 3.261, 9.508], [1.489, 4.788, 0.287], [7.445, 8.705, 8.939], [3.568, 9.767, 4.489], [2.907, 8.143, 0.905], [1.875, 2.392, 6.665], [1.172, 4.352, 4.104], [9.319, 3.36, 8.952], [6.883, 1.155, 10.092], [10.173, 9.434, 10.539], [6.165, 9.06, 1.974], [9.644, 0.396, 7.143]], "O": [[7.588, 4.15, 8.211], [7.298, 7.986, 5.469], [8.81, 0.093, 5.221], [0.113, 0.729, 0.605], [5.842, 7.553, 7.988], [5.084, 4.653, 8.403], [7.603, 9.865, 3.266], [0.42, 1.34, 5.766], [6.298, 0.352, 1.191], [2.196, 2.617, 4.522], [1.028, 6.276, 9.609], [9.666, 7.348, 0.525], [2.972, 6.592, 7.598], [5.376, 2.481, 0.31], [6.262, 5.049, 0.752], [7.01, 7.278, 2.711], [6.737, 5.531, 6.148], [9.043, 5.768, 2.612], [3.241, 0.77, 5.881], [7.932, 9.789, 7.31], [2.27, 4.138, 8.978], [4.27, 9.624, 1.378], [8.49, 2.306, 10.566], [10.186, 4.983, 8.103], [7.628, 2.921, 5.156], [4.499, 6.393, 5.054], [6.831, 8.125, 0.333], [2.659, 8.467, 2.973], [1.141, 6.442, 4.093], [4.847, 9.434, 6.426], [3.058, 4.88, 3.399], [5.217, 0.438, 4.11], [5.757, 10.209, 8.987], [0.385, 3.077, 10.396], [2.661, 8.111, 5.439], [4.633, 2.733, 2.825], [1.193, 9.913, 4.402], [6.084, 0.911, 6.481], [8.331, 2.973, 2.453], [9.888, 8.198, 4.257], [2.977, 1.549, 0.157], [3.176, 9.762, 8.255], [10.028, 9.218, 2.003], [5.544, 2.01, 8.556], [0.51, 6.789, 6.792], [5.232, 8.571, 3.927], [8.311, 1.825, 7.891], [1.646, 4.347, 6.249], [10.27, 1.094, 3.093], [0.118, 9.422, 6.69], [4.304, 6.667, 2.188], [7.763, 6.558, 9.181], [0.327, 2.26, 8.033], [0.08, 10.593, 8.882], [3.073, 1.752, 8.244], [3.913, 7.653, 9.905], [3.433, 4.404, 0.559], [6.459, 4.983, 3.576], [2.921, 0.678, 3.147], [4.736, 3.07, 5.802], [8.233, 10.232, 10.116], [9.922, 4.271, 4.627], [1.517, 6.529, 1.494], [0.692, 3.784, 2.15], [1.496, 9.136, 0.093], [9.249, 4.967, 10.498], [9.516, 8.246, 8.928]], "Ta": [[0.694, 8.159, 5.578], [3.99, 8.038, 8.105], [4.575, 0.378, 7.653], [3.143, 6.771, 3.788], [8.221, 4.111, 3.845], [6.276, 6.807, 4.498]], "Ti": [[9.368, 9.991, 3.587], [1.465, 5.499, 7.784], [4.192, 2.011, 4.499], [6.514, 5.703, 7.952], [1.17, 0.967, 4.039], [9.793, 6.413, 9.332]], "Zr": [[6.838, 9.976, 5.385], [6.6, 2.917, 6.842], [7.742, 6.287, 0.885]]}}, "structure_relaxed_by_dft": {"cubic_cell_side_angstrom": 10.621, "positions_angstrom": {"Hf": [[4.833, 4.607, 1.999], [9.924, 2.384, 1.404], [1.28, 1.263, 9.672], [10.404, 7.174, 2.449], [4.352, 1.087, 1.541], [4.096, 3.254, 9.491], [1.463, 4.769, 0.279], [7.407, 8.669, 8.914], [3.544, 9.735, 4.461], [2.89, 8.123, 0.874], [1.874, 2.385, 6.639], [1.174, 4.344, 4.094], [9.302, 3.336, 8.926], [6.875, 1.163, 10.048], [10.127, 9.404, 10.513], [6.135, 9.026, 1.966], [9.6, 0.407, 7.124]], "O": [[7.595, 4.147, 8.174], [7.285, 7.958, 5.441], [8.779, 0.096, 5.202], [0.088, 0.73, 0.606], [5.839, 7.516, 7.933], [5.099, 4.593, 8.32], [7.567, 9.832, 3.255], [0.426, 1.324, 5.734], [6.278, 0.349, 1.184], [2.197, 2.606, 4.501], [1.043, 6.281, 9.566], [9.627, 7.338, 0.528], [2.982, 6.538, 7.553], [5.365, 2.503, 0.339], [6.226, 5.051, 0.698], [7.0, 7.261, 2.693], [6.771, 5.48, 6.095], [9.018, 5.731, 2.611], [3.225, 0.758, 5.861], [7.892, 9.768, 7.289], [2.262, 4.122, 8.941], [4.243, 9.587, 1.374], [8.459, 2.319, 10.551], [10.166, 4.961, 8.078], [7.566, 2.881, 5.159], [4.493, 6.351, 5.054], [6.805, 8.106, 0.321], [2.618, 8.436, 2.951], [1.135, 6.428, 4.086], [4.837, 9.388, 6.406], [3.055, 4.866, 3.376], [5.197, 0.418, 4.074], [5.732, 10.16, 8.957], [0.401, 3.048, 10.353], [2.668, 8.093, 5.442], [4.606, 2.729, 2.834], [1.182, 9.87, 4.372], [6.035, 0.929, 6.444], [8.289, 2.93, 2.481], [9.832, 8.159, 4.246], [2.98, 1.561, 0.158], [3.143, 9.73, 8.21], [10.019, 9.183, 2.012], [5.512, 1.999, 8.55], [0.501, 6.775, 6.783], [5.183, 8.509, 3.9], [8.241, 1.795, 7.93], [1.637, 4.333, 6.219], [10.22, 1.101, 3.087], [0.098, 9.395, 6.663], [4.303, 6.644, 2.156], [7.736, 6.526, 9.162], [0.317, 2.237, 7.998], [0.053, 10.548, 8.847], [3.06, 1.744, 8.22], [3.907, 7.636, 9.838], [3.408, 4.391, 0.56], [6.43, 4.951, 3.537], [2.916, 0.674, 3.132], [4.661, 3.08, 5.834], [8.208, 10.2, 10.09], [9.894, 4.23, 4.649], [1.52, 6.516, 1.482], [0.692, 3.79, 2.139], [1.514, 9.178, 0.07], [9.272, 4.945, 10.482], [9.477, 8.208, 8.891]], "Ta": [[0.688, 8.134, 5.549], [3.978, 8.012, 8.021], [4.55, 0.382, 7.633], [3.153, 6.755, 3.766], [8.189, 4.08, 3.868], [6.263, 6.767, 4.483]], "Ti": [[9.335, 9.96, 3.573], [1.457, 5.484, 7.751], [4.193, 2.009, 4.504], [6.509, 5.684, 7.914], [1.167, 0.968, 4.011], [9.771, 6.397, 9.301]], "Zr": [[6.816, 9.944, 5.368], [6.537, 2.935, 6.854], [7.714, 6.267, 0.887]]}}, "run_times": ["melt and quench on the learned potential PET-MAD-S 1.6 (with VASP's single points, to correct its pressure), 6 runs (99 to 102 atoms): 5,203 to 6,144 s each on 4 vCPUs (AMD EPYC).", "r²SCAN+rVV10 relaxation in VASP, 6 runs (99 to 102 atoms): 461 to 2,030 s each on 16 vCPUs (AMD EPYC, Intel Xeon).", "r²SCAN response to a field in VASP, 4 runs (99 to 102 atoms): 1,815 to 2,434 s each on 16 vCPUs (AMD EPYC, Intel Xeon).", "r²SCAN+rVV10 force constants in VASP, 4 runs (99 to 102 atoms): 952 to 1,127 s each on 16 vCPUs (AMD EPYC).", "r²SCAN+rVV10 elastic constants in VASP, 6 runs (99 to 102 atoms): 940 to 3,419 s each on 16 vCPUs (AMD EPYC, Intel Xeon).", "HSE06 levels in VASP, 4 runs (99 to 102 atoms): 193 to 335 s each on 16 vCPUs (AMD EPYC, Intel Xeon).", "r²SCAN optical spectrum in VASP, 4 runs (99 to 102 atoms): 650 to 1,174 s each on 16 vCPUs (AMD EPYC, Intel Xeon)."]}